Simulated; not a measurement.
{"formula": "Th2Au", "space_group": "I4/mcm", "property": "surface energy and work function", "of": {"face": "(2 1 1)", "termination": "Au, with Th at 0.27 Å beneath it as cut"}, "method": {"name": "r²SCAN on a slab", "program": "dft", "known_error": "In our r²SCAN tests, work functions were 0.2 eV too low on average and up to 0.7 (37 faces of 16 crystals), and five elements' mean surface energies within 21% of measurement; compounds' are untested."}, "notes": ["The surface stress is rough: in our test on one face of a metal, it went from 0.8 to 1.9 N/m with the mesh and the thickness.", "The cut breaks 22.6 Th–Th (3.32 to 3.98 Å), 13.9 Th–Au (3.19 Å) and 1.7 Au–Au (3.02 Å) bonds per nm², for the two new faces together.", "The slab is bare and stoichiometric. A learned potential (PET-OMat) chose its cut and starting positions, from which r²SCAN relaxed it. A reconstruction may have been missed, and no other thickness was tried.", "The values leave out spin–orbit coupling."], "values": {"surface_energy_J_per_m2": 1.14, "work_function_eV": 3.46, "tensile_surface_stress_averaged_over_directions_N_per_m": 1.3, "outer_atoms_move_out_from_slab_middle_A": {"Au": -0.15}}, "structure": {"cell": {"a": 7.461, "c": 6.03}, "sites": [["Th", "8h", 0.1573, 0.6573, 0], ["Au", "4a", 0, 0, 0.25]], "relaxed_in": "r²SCAN", "starting_structure": "a measured one from the Crystallography Open Database", "slab": {"atoms": 30, "thickness_A": 14.6, "surface_cell": {"a": 6.08, "b": 9.59, "gamma": 80.5}}}, "ground_state": {"method": "r²SCAN", "program": "dft", "energy_above_hull_meV_per_atom": 0, "magnetic_order": "none"}, "run_times": {"this_property": ["The learned potential PET-OMat, first guess at the structure, which DFT may not use (6 atoms): 10 s on 4 vCPUs (AMD EPYC).", "The learned potential PET-OMat, screening and relaxations of candidate slabs, 3 runs (at most 112 atoms): from 27 s (1 face) to 2.9 min (13 faces) on 16 vCPUs, summing to 3.8 min.", "r²SCAN relaxation in a fixed cell, 5 runs (cell with vacuum): from 32 s (18 atoms, 36 k-points, 6 steps) to 3.8 min (36 atoms, 24 k-points, 6 steps) on 16 vCPUs (AMD EPYC), summing to 8.8 min.", "r²SCAN single point, 6 runs: from 32 s (18 atoms, 81 k-points, cell with vacuum) to 3.4 min (36 atoms, 54 k-points, cell with vacuum) on 16 vCPUs, summing to 9.5 min.", "r²SCAN single point, 3 runs (6 atoms): from 47 s (1,053 k-points) to 1.7 min (1,242 k-points) on 4 vCPUs (AMD EPYC), summing to 3.4 min.", "Together these used 6.1 vCPU-hours.", "These runs were for 5 cuts of its faces together."]}}